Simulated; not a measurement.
{"formula": "La2ScRh4Ga3", "space_group": "P-4m2", "property": "electric field gradients and quadrupole couplings", "method": {"name": "r²SCAN", "program": "dft", "known_error": "In our tests on 74 crystals, 83 quadrupole couplings of various elements lay typically 10% from the measured ones, and within 25% four times in five, though small ones can be far off."}, "notes": ["The gradients are for atoms at rest. Vzz is the tensor's principal value of largest size. A coupling is the size of eQVzz/h, for the isotope's tabulated quadrupole moment Q (Stone, IAEA, INDC(NDS)-0833, 2021). A site's number counts its element's sites in the structure's order."], "caution": "Some of these results are doubtful; see the notes after them.", "values": {"sites": {"La": {"Vzz_1e21_V_per_m2": -3.0, "asymmetry": 0.41, "isotope": "139La", "quadrupole_coupling_size_MHz": 14.9, "highest_NQR_line_MHz": 3.14}, "Sc": {"Vzz_1e21_V_per_m2": 2.32, "asymmetry": 0.0, "isotope": "45Sc", "quadrupole_coupling_size_MHz": 12.3, "highest_NQR_line_MHz": 2.64}, "Rh1": {"Vzz_1e21_V_per_m2": 9.42, "asymmetry": 0.0}, "Rh2": {"Vzz_1e21_V_per_m2": 8.5, "asymmetry": 0.0}, "Rh3": {"Vzz_1e21_V_per_m2": 11.1, "asymmetry": 0.71}, "Ga1": {"Vzz_1e21_V_per_m2": 1.37, "asymmetry": 0.0, "Vzz_axis": "along c", "isotope": "69Ga", "quadrupole_coupling_size_MHz": 5.66, "highest_NQR_line_MHz": 2.83}, "Ga2": {"Vzz_1e21_V_per_m2": -3.15, "asymmetry": 0.03, "Vzz_axis": "along c (towards a neighbouring Rh)", "isotope": "69Ga", "quadrupole_coupling_size_MHz": 13.0, "highest_NQR_line_MHz": 6.52}}}, "structure": {"cell": {"a": 4.265, "c": 10.69}, "sites": [["La", "2g", 0, 0.5, 0.2702], ["Sc", "1a", 0, 0, 0], ["Rh", "1c", 0.5, 0.5, 0.5], ["Rh", "1d", 0, 0, 0.5], ["Rh", "2g", 0, 0.5, 0.8565], ["Ga", "1b", 0.5, 0.5, 0], ["Ga", "2g", 0, 0.5, 0.6175]], "relaxed_in": "r²SCAN", "starting_structure": "a calculated one from the Alexandria database"}, "ground_state": {"method": "r²SCAN", "program": "dft", "energy_above_hull_meV_per_atom": 48, "magnetic_order": "none"}, "notes_on_the_results": {"notes": ["By Löwdin's projections, Ga1's p orbital along the axis of Vzz holds 0.76 electrons, and the two across it 0.81 each on average; Ga2's p orbital along the axis of Vzz holds 0.83 electrons, and the two across it 0.73 each on average. These counts move charge from anions to cations, so they compare only between sites with like neighbours, and to about 0.03 electron. In our tests an imbalance of under 0.2 electron followed the gradient poorly.", "At La, Sc, Rh1, Rh2 and Rh3, a coarser mesh of k-points may change the gradient by up to a quarter, or by 0.04 × 10²¹ V/m² where it is small."]}, "run_times": {"this_property": ["r²SCAN single point with electric field gradients (10 atoms, 1,960 k-points): 31 s on 16 vCPUs (AMD EPYC).", "r²SCAN single point with electric field gradients (10 atoms, 968 k-points): 66 s on 4 vCPUs (AMD EPYC).", "r²SCAN single point (10 atoms, 432 k-points): 46 s on 4 vCPUs (AMD EPYC).", "Together these used 16 vCPU-minutes."]}}